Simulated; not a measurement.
{"formula": "Ca3Y", "space_group": "P4/nmm", "property": "relaxed structure and formation energy", "method": {"name": "r²SCAN", "program": "dft", "known_error": "On alloys and other crystals with few anions or none in our tests, it missed measured formation enthalpies by 0.05 eV per atom and volumes by 1.5% on average. Its competing phases and elements may have used any of our builds. Put on one zero, their energies agreed within 0.13 meV per atom in nine of ten, but about one magnetic run in fifty ended in another state."}, "notes": ["A learned potential took the relaxation's first steps, and DFT finished it. No distortion of lower symmetry was looked for, except any that an order of spins or orbitals brings, so the crystal may be unstable against one.", "The hull is built from a list of measured and predicted phases of these elements, in the same method. Most of those were relaxed by a learned potential and then loosely by DFT, which in a few left the potential's cell as it was.", "In our tests the cohesive energies of 22 transition metals missed by 0.4 eV per atom on average, and a compound carries its elements' errors in proportion.", "The states at the Fermi level are averaged over about 0.1 eV.", "A label such as Ca1 counts that element's sites, in the structure's order.", "The formation energy is relative to fcc Ca and hcp Y (ferromagnetic in r²SCAN, unlike the real metal; the moments lower that metal by about 40 meV per Y atom).", "r²SCAN can give a metal moments that are too large, or that the real one lacks, and can choose the wrong order."], "caution": "Some of these results are doubtful; see the notes after them.", "values": {"formation_energy_eV_per_atom": 0.036, "energy_above_hull_meV_per_atom": 36, "cohesive_energy_eV_per_atom": 2.56, "band_gap_eV": 0.0, "states_at_fermi_level_per_eV_per_atom": 1.0, "unenhanced_sommerfeld_coefficient_mJ_per_K2_per_mol_of_atoms": 2.37, "density_g_per_cm3": 2.15, "volume_Å3_per_atom": 40.38, "magnetic_order": "ferromagnetic", "kind_of_order_is_decided_in_this_method": false, "net_moment_μB_per_formula_unit": 0.51, "dimensions_of_bonding": 3, "is_polar": false, "nearest_neighbours_Å": {"Y–Y": 3.47, "Ca–Y": 3.77, "Ca–Ca": 3.88}, "neighbours": {"Ca1": "12 Ca (4 at 3.88, 4 at 3.94 and 4 at 3.95 Å) [cuboctahedron]", "Ca2": "4 Y at 3.77 Å and 8 Ca (4 at 3.88 and 4 at 3.94 Å) [cuboctahedron]", "Ca3": "12 Ca (4 at 3.88 and 8 at 3.94 Å) [cuboctahedron]", "Y": "8 Y (4 at 3.47 and 4 at 3.88 Å) and 4 Ca at 3.77 Å [cuboctahedron]"}, "lowest_mixture_of_other_formulas": [{"formula": "Ca", "share_of_atoms": 0.75}, {"formula": "Y", "share_of_atoms": 0.25}], "energy_above_that_mixture_meV_per_atom": 36}, "structure": {"origin_choice": 2, "cell": {"a": 3.877, "c": 21.485}, "sites": [["Ca", "2c", 0.25, 0.25, 0.0662], ["Ca", "2c", 0.25, 0.25, 0.33], ["Ca", "2c", 0.25, 0.25, 0.8018], ["Y", "2c", 0.25, 0.25, 0.5495]], "relaxed_in": "r²SCAN", "before_relaxation": {"source": "a calculated one from the Alexandria database", "space_group": "P4/nmm", "origin_choice": 2, "cell": {"a": 3.806, "c": 21.643}, "sites": [["Ca", "2c", 0.25, 0.25, 0.0659], ["Ca", "2c", 0.25, 0.25, 0.3289], ["Ca", "2c", 0.25, 0.25, 0.8029], ["Y", "2c", 0.25, 0.25, 0.5509]]}}, "notes_on_the_results": {"notes": ["Learned potentials relaxed some other structures of this formula and put them higher, and DFT didn't calculate them. The nearest are in space groups P6_3/mmc, Pm-3m and I4/mmm, and are estimated to lie about 85, 90 and 95 meV per atom higher.", "The relaxed crystal is itself among the listed phases, one from Alexandria.", "The magnetic order is undecided, since the lowest states are too close to rank with confidence."]}, "run_times": {"relaxation_and_ground_state": ["The learned potential PET-MAD, first guess at the structure, which DFT may not use (8 atoms): 16 s on 4 vCPUs (AMD EPYC).", "r²SCAN single point, 8 runs: from 11 s (8 atoms, 36 k-points, spin-polarised) to 91 s (16 atoms, 81 k-points, spin-polarised, light settings) on 4 vCPUs, summing to 4.7 min.", "r²SCAN single point, 3 runs (spin-polarised, light settings): from 5 s (8 atoms, 162 k-points) to 52 s (16 atoms, 64 k-points) on 16 vCPUs, summing to 64 s.", "r²SCAN single point (32 atoms, 32 k-points, spin-polarised, light settings): 4 s on one H100 GPU.", "r²SCAN relaxation (8 atoms, 128 k-points, spin-polarised, 6 steps): 96 s on 4 vCPUs (Intel Xeon 6975P-C).", "r²SCAN relaxation, 2 runs (spin-polarised): 39 s (8 atoms, 324 k-points, 6 steps) and 53 s (16 atoms, 162 k-points, 3 steps) on 16 vCPUs.", "r²SCAN single point with band energies (8 atoms, 324 k-points, bands at 96 k-points, spin-polarised): 28 s on 16 vCPUs (AMD EPYC).", "Together these used 75 vCPU-minutes and 4 s of an H100."]}}